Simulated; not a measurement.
{"formula": "Ho2Be2SiO7", "space_group": "P-42_1m", "property": "dielectric response", "method": {"name": "r²SCAN perturbation theory, at 0 K", "program": "our DFT code", "known_error": "In our tests against measurements, in r²SCAN, electronic permittivities of main-group and closed-shell compounds were typically 4% too high (65 crystals), and static ones under 20 were 4% off (85, mostly measured at room temperature); in oxides with 4f in the core, three electronic ones were within 7% and four static ones under 30 were 1 to 22% off."}, "notes": ["The indices and the reflectance, at normal incidence, hold well below the gap and above the vibrations, and the polarisability is by Clausius and Mossotti's relation. A single permittivity is a mean over directions, and the single index and the reflectance follow from the mean electronic permittivity. The principal indices are listed lowest first, and the birefringence is their spread.", "Tensors have x along a and y in the plane of a and b, and a Born tensor is that of the atom at its site's listed position, with a row for each direction of the field. An element's sites are numbered in the structure's order.", "The listed frequencies are harmonic, at Γ and transverse, with each degenerate set given once. Stability away from Γ wasn't calculated.", "The static permittivity is for a cell that keeps its shape, so it leaves out any part from a piezoelectric strain.", "The remaining notes are on the crystal's structure and ground state.", "Ho is calculated as trivalent, with its 4f electrons held in the core, so their moment and levels are left out. Its PAW file is pslibrary's, regenerated with an added f projector that was set by agreement with VASP.", "The gap in r²SCAN is usually too narrow, but the 4f levels that are left out, above all Pr's and Tb's, can really lie inside a wide gap, and make the real one narrower still."], "values": {"static_permittivity": 10.7, "electronic_permittivity": 3.39, "ionic_permittivity": 7.32, "refractive_index": 1.84, "principal_refractive_indices": [1.816, 1.854, 1.854], "birefringence": 0.039, "reflectance_below_the_gap": 0.088, "electronic_polarisability_Å3_per_formula_unit": 13.2, "static_permittivity_tensor": [[11.6, 0, 0], [0, 11.6, 0], [0, 0, 9.01]], "electronic_permittivity_tensor": [[3.44, 0, 0], [0, 3.44, 0], [0, 0, 3.3]], "born_charges_e": [{"site": "Ho", "mean": 3.71, "tensor": [[3.85, 0.44, -0.08], [0.44, 3.85, -0.08], [-0.19, -0.19, 3.43]]}, {"site": "Be", "mean": 1.8, "tensor": [[1.68, -0.02, -0.01], [-0.02, 1.68, -0.01], [0.11, 0.11, 2.05]]}, {"site": "Si", "mean": 3.37, "tensor": [[3.38, 0.1, 0], [-0.1, 3.38, 0], [0, 0, 3.35]]}, {"site": "O1", "mean": -2.09, "tensor": [[-2.05, 0.04, 0], [0.04, -2.05, 0], [0, 0, -2.17]]}, {"site": "O2", "mean": -2.18, "tensor": [[-2.16, -0.25, 0], [-0.25, -2.16, 0], [0, 0, -2.22]]}, {"site": "O3", "mean": -1.99, "tensor": [[-1.92, -0.21, 0.3], [-0.13, -2.12, 0.22], [0.26, 0.29, -1.92]]}], "infrared_active_frequencies_cm-1": [90, 144, 181, 206, 236, 237, 280, 297, 346, 383, 387, 411, 431, 467, 468, 495, 563, 575, 587, 648, 692, 785, 803, 908, 929, 930, 982, 1030], "permittivity_that_each_adds": [0.12, 0.02, 2.63, 0.27, 0.95, 0.17, 0.33, 0.29, 0.16, 0.26, 0.37, 0.01, 0.01, 0.21, 0.0, 0.15, 0.01, 0.0, 0.48, 0.01, 0.13, 0.04, 0.14, 0.07, 0.25, 0.03, 0.19, 0.01], "other_optical_frequencies_cm-1": [88, 115, 116, 157, 242, 265, 288, 307, 324, 348, 374, 400, 488, 505, 529, 648, 649, 650, 765, 887, 912, 928, 929], "highest_polar_longitudinal_frequency_cm-1": 1108}, "structure": {"cell": {"a": 7.25, "c": 4.73}, "sites": [["Ho", "4e", 0.1586, 0.6586, 0.4923], ["Be", "4e", 0.3628, 0.8628, 0.0415], ["Si", "2a", 0, 0, 0], ["O", "2c", 0, 0.5, 0.8172], ["O", "4e", 0.3585, 0.8585, 0.7079], ["O", "8f", 0.0818, 0.1623, 0.7984]], "relaxed_in": "r²SCAN", "starting_structure": "a measured one from the Crystallography Open Database"}, "ground_state": {"method": "r²SCAN", "program": "our DFT code", "energy_above_hull_meV_per_atom": 0, "magnetic_order_without_4f_moments": "none"}, "notes_on_the_results": {"notes": ["Of the 7.32 that the ions add to the mean permittivity, 2.63 comes from the vibration at 181 cm⁻¹ (kinetic energy 53% O, 27% Ho and 14% Si) and 0.95 from that at 236 cm⁻¹ (48% O, 37% Ho and 14% Si). The lowest vibration that adds 0.1 or more is at 90 cm⁻¹ (84% Ho and 13% O), and adds 0.12. The polar vibrations' mean frequency, weighted by what each adds and taken over inverse squares, is 229 cm⁻¹.", "The lowest optical vibration's kinetic energy is 96% Ho, and the highest one's 58% O, 22% Si and 19% Be."]}, "run_times": {"this_property": ["Our DFT code, r²SCAN DFPT Γ-point phonons, permittivity and Born charges with their ground state (24 atoms, 48 k-points): 5.8 min on 16 vCPUs (Intel Xeon)."]}}